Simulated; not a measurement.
{"formula": "CsNS2O4F2", "space_group": "P2_1/c", "property": "surface energy and band edges", "of": {"face": "(0 0 1)", "termination": "F, with O at 0.44 Å beneath it as cut"}, "method": {"name": "r²SCAN on a slab, with HSE06 for the band edges that are marked so", "program": "dft", "known_error": "In our tests on ten faces, ionisation energies were on average 0.4 eV off in HSE06 and 0.8 in r²SCAN, and up to 1.1 and 1.7 too low (MgO), and seven faces' affinities 0.3 and 0.4 eV off on average, and up to 0.9 and 1.2; the surface energy is untested."}, "notes": ["The cut isn't flat, but goes round some atoms.", "The cut breaks 6.0 Cs–F (3.39 to 3.49 Å) and 6.0 Cs–O (3.11 to 3.24 Å) bonds per nm², for the two new faces together.", "The slab is bare and stoichiometric. A learned potential (PET-OMat) chose its cut and starting positions, from which r²SCAN relaxed it, with its middle held. A reconstruction may have been missed.", "The remaining notes are on the crystal's structure and ground state.", "The gap in r²SCAN is typically 20 to 30% too narrow, by our tests."], "caution": "Some of these results are doubtful; see the notes after them.", "values": {"surface_energy_J_per_m2": 0.087, "ionisation_energy_eV": 8.01, "electron_affinity_eV": 1.45, "ionisation_energy_hse06_eV": 8.84, "electron_affinity_hse06_eV": 1.2, "gap_at_face_eV": 6.56, "tensile_surface_stress_averaged_over_directions_N_per_m": 0.1, "outer_atoms_move_out_from_slab_middle_A": {"F": -0.09}}, "structure": {"cell": {"a": 7.913, "b": 8.479, "c": 12.163, "beta": 120.49}, "sites": [["Cs", "4e", 0.2328, 0.2422, 0.0901], ["N", "4e", 0.3888, 0.7092, 0.4466], ["S", "4e", 0.2152, 0.6044, 0.3447], ["S", "4e", 0.3595, 0.6827, 0.041], ["O", "4e", 0.0943, 0.535, 0.3882], ["O", "4e", 0.1773, 0.5986, 0.9849], ["O", "4e", 0.2885, 0.5091, 0.2815], ["O", "4e", 0.4619, 0.1011, 0.3778], ["F", "4e", 0.0734, 0.7275, 0.24], ["F", "4e", 0.3409, 0.693, 0.6335]], "relaxed_in": "r²SCAN", "starting_structure": "a calculated one from the Materials Project", "slab": {"atoms": 120, "thickness_A": 31.4, "surface_cell": {"a": 7.91, "b": 8.48, "gamma": 90.0}}}, "ground_state": {"method": "r²SCAN", "program": "dft", "energy_above_hull_meV_per_atom": 105, "magnetic_order": "none"}, "notes_on_the_results": {"notes": ["The face is weakly bound and r²SCAN lacks long-range dispersion forces, so its surface energy may be too low.", "The gap is wider than any in our tests, so the band edges may be off by more than in those."]}, "run_times": {"this_property": ["The learned potential PET-OMat, first guess at the structure, which DFT may not use (40 atoms): 9 s on 4 vCPUs (AMD EPYC).", "The learned potential PET-OMat, screening and relaxations of candidate slabs, 4 runs: from 4.0 min (at most 128 atoms, 1 face) to 18 min (at most 128 atoms, 12 faces) on 16 vCPUs (AMD EPYC), summing to 38 min.", "r²SCAN relaxation in a fixed cell, 6 runs (cell with vacuum): from 54 s (120 atoms, 4 k-points, 7 steps) to 3.7 min (120 atoms, 6 k-points, 8 steps) on 16 vCPUs (Intel Xeon), summing to 12 min.", "r²SCAN single point, 12 runs: from 12 s (40 atoms, 18 k-points) to 78 s (120 atoms, 9 k-points, cell with vacuum) on 16 vCPUs, summing to 7.9 min.", "r²SCAN single point with band energies, 3 runs (120 atoms, cell with vacuum): from 1.7 min (6 k-points, bands at 17 k-points) to 4.6 min (9 k-points, bands at 16 k-points) on 16 vCPUs, summing to 8.2 min.", "r²SCAN single point with band energies (40 atoms, 12 k-points, bands at 1 k-point): 30 s on 4 vCPUs (Intel Xeon).", "HSE06 single point with band energies (40 atoms, 12 k-points, bands at 1 k-point): 25 s on 32 vCPUs (Intel Xeon).", "HSE06 single point, 3 runs (80 atoms, 4 k-points, cell with vacuum): 1.7 to 2.7 min each on 16 vCPUs (Intel Xeon), summing to 6.5 min.", "Together these used 20 vCPU-hours.", "These runs were for 3 cuts of its faces together."]}}